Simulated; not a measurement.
{"formula": "ZrO2", "space_group": "Fm-3m", "property": "the optical frequencies, with the atoms that move in each", "method": {"name": "lattice dynamics at Γ, starting from the crystal as relaxed in vdW-DF3-opt2", "program": "VASP 6.6.1", "run_in": "vdW-DF3-opt2", "as_run": ["VASP calculated the vibrations at Γ from displacements in vdW-DF3-opt2, for the relaxed crystal."], "in_general": "The harmonic frequencies at the zone centre of the primitive cell are calculated in the ground state's own method and magnetic order, for a metal or an insulator. They leave out the longitudinal shift, anharmonicity and the rest of the zone, so they can't show that a crystal is stable. Against 15 or more crystals' measurements, r²SCAN's and HSE06's highest frequency was typically 2 or 3% off, more if soft. Our DFT code gives the force constants, or VASP the forces on displaced atoms, from which our own scripts take them. The scripts impose the crystal's symmetry and the acoustic sum rule, and find the modes.", "caveats": ["Pure ZrO₂ is cubic only when very hot. Cubic crystals measured at room temperature usually hold Y or Ca, with O vacancies. This is the pure oxide."]}, "notes": ["VASP calculated the vibrations at Γ from displacements in vdW-DF3-opt2, for the relaxed crystal."], "structure": {"cell": {"a": 5.089}, "sites": [["Zr", "4a", 0, 0, 0], ["O", "8c", 0.25, 0.25, 0.25]], "relaxed_in": "vdW-DF3-opt2", "starting_structure": "a measured one from the Crystallography Open Database"}, "values": {"lowest_optical_vibration_at_Γ_in_cm⁻¹": 246, "highest_vibration_at_Γ_without_the_longitudinal_shift_in_cm⁻¹": 565}, "notes_on_the_results": {"notes": ["Optical vibrations at Γ in cm⁻¹, each with the element that has the largest share of its kinetic energy: 246 (×3, 74% O), 565 (×3, 100% O). In a polar crystal these are the transverse frequencies.", "Each element's frequency in cm⁻¹, if one of its atoms moved in every primitive cell, all in step, with the other atoms held, as a root mean square over sites and directions: Zr 126 and O 427. That leaves out the forces between an atom and its own copies, the nearest 3.6 Å away, so an atom that moved alone could be far faster. The root mean square of all the frequencies at Γ, with the three acoustic ones as zero, is 356 cm⁻¹."]}, "run_times": {"this_calculation": ["VASP, vdW-DF3-opt2 forces in one displaced cell for Γ phonons, 2 runs (3 atoms, 7×7×7 k-mesh): 26 to 29 s each on 16 vCPUs."]}}